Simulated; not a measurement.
{"formula": "Cd4O3F", "space_group": "Pmn2_1", "property": "relaxed structure and formation energy", "method": {"name": "r²SCAN", "program": "dft", "known_error": "On oxides and halides in our tests, it missed measured formation enthalpies by 0.07 eV per atom and volumes by 1% on average. Its competing phases and elements may have used any of our builds. Put on one zero, their energies agreed within 0.13 meV per atom in nine of ten, but about one magnetic run in fifty ended in another state."}, "notes": ["A learned potential took the relaxation's first steps, and DFT finished it. No distortion of lower symmetry was looked for, except any that an order of spins or orbitals brings, so the crystal may be unstable against one.", "The hull is built from a list of measured and predicted phases of these elements, in the same method. Most of those were relaxed by a learned potential and then loosely by DFT, which in a few left the potential's cell as it was.", "The states at the Fermi level are averaged over about 0.1 eV.", "A label such as Cd1 counts that element's sites, in the structure's order.", "The formation energy is relative to hcp Cd, O₂ molecules and F₂ molecules.", "Our list of phases has no other structure of this formula, so none was compared."], "structure": {"cell": {"a": 7.358, "b": 6.359, "c": 5.851}, "sites": [["Cd", "2a", 0, 0.1665, 0], ["Cd", "2a", 0, 0.8102, 0.4701], ["Cd", "4b", 0.2341, 0.6569, 0.9718], ["O", "2a", 0, 0.8364, 0.0959], ["O", "4b", 0.2491, 0.3319, 0.0968], ["F", "2a", 0, 0.1654, 0.5921]], "relaxed_in": "r²SCAN", "before_relaxation": {"source": "a calculated one from the Alexandria database", "space_group": "Pmn2_1", "cell": {"a": 7.476, "b": 6.463, "c": 5.978}, "sites": [["Cd", "2a", 0, 0.1662, 0], ["Cd", "2a", 0, 0.8081, 0.4655], ["Cd", "4b", 0.2328, 0.6561, 0.9668], ["O", "2a", 0, 0.836, 0.0938], ["O", "4b", 0.2492, 0.3322, 0.0943], ["F", "2a", 0, 0.1656, 0.5915]]}}, "values": {"formation_energy_eV_per_atom": -1.289, "energy_above_hull_meV_per_atom": 122, "cohesive_energy_eV_per_atom": 3.0, "band_gap_eV": 0.0, "states_at_fermi_level_per_eV_per_atom": 0.12, "unenhanced_sommerfeld_coefficient_mJ_per_K2_per_mol_of_atoms": 0.28, "density_g_per_cm3": 6.27, "volume_Å3_per_atom": 17.11, "magnetic_order": "none", "dimensions_of_bonding": 3, "is_polar": true, "nearest_neighbours_Å": {"Cd–O": 2.17, "Cd–F": 2.37}, "neighbours": {"Cd1": "3 O (1 at 2.17 and 2 at 2.19 Å) and 1 F at 2.39 Å [CdO₃F tetrahedron, angles 105 to 114°]", "Cd2": "3 O (2 at 2.18 and 1 at 2.20 Å) and 1 F at 2.37 Å [CdO₃F tetrahedron, angles 103 to 115°]", "Cd3": "3 O (1 at 2.19 and 2 at 2.20 Å) and 1 F at 2.37 Å [CdO₃F tetrahedron, angles 104 to 115°]", "O1": "4 Cd (1 at 2.17, 2 at 2.19 and 1 at 2.20 Å)", "O2": "4 Cd (1 at 2.18, 1 at 2.19 and 2 at 2.20 Å)", "F": "4 Cd (3 at 2.37 and 1 at 2.39 Å)"}, "shortest_distances_of_other_pairs_Å": {"Cd–Cd": 3.44}, "lowest_mixture_of_other_formulas": [{"formula": "CdO", "space_group": "Fm-3m", "share_of_atoms": 0.708, "formation_energy_eV_per_atom": -1.257, "structure_is_from": "the Materials Project"}, {"formula": "Cd4OF6", "space_group": "P4_2/nmc", "share_of_atoms": 0.229, "formation_energy_eV_per_atom": -2.274, "structure_is_from": "the Materials Project"}, {"formula": "Cd", "share_of_atoms": 0.062}], "energy_above_that_mixture_meV_per_atom": 122}, "notes_on_the_results": {"notes": ["Through its 3 O and 1 F, each Cd shares corners with 12 Cd (Cd–O/F–Cd 104 to 115°).", "The relaxed crystal is itself among the listed phases, one from Alexandria.", "No lower state came from starting with parallel spins."]}, "run_times": {"relaxation_and_ground_state": ["The learned potential PET-MAD, first guess at the structure, which DFT may not use (16 atoms): 14 s on 4 vCPUs (Intel Xeon).", "r²SCAN single point, 4 runs (16 atoms): from 25 s (72 k-points, light settings) to 44 s (36 k-points, spin-polarised) on 4 vCPUs (Intel Xeon), summing to 2.2 min.", "r²SCAN single point (16 atoms, 336 k-points): 27 s on 16 vCPUs (Intel Xeon).", "r²SCAN relaxation (16 atoms, 150 k-points, 5 steps): 59 s on 16 vCPUs (Intel Xeon).", "r²SCAN single point with band energies (16 atoms, 160 k-points, bands at 170 k-points): 28 s on 16 vCPUs (Intel Xeon).", "Together these used 40 vCPU-minutes."]}}